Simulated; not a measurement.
{"formula": "Rb2TcBr4Cl2", "space_group": "I4/mmm", "property": "effective masses", "method": {"name": "r²SCAN+rVV10 without spin–orbit coupling or phonons, as the bare bands' conductivity masses, averaged over each edge's carriers at 300 K", "program": "The DFT code and BoltzTraP2 26.3.1", "known_error": "We have no test on magnets, whose masses depend strongly on the functional."}, "notes": ["A carrier's mass is the harmonic mean over directions.", "The distance to the next band is the least at one k-point, among the states within 0.1 eV of the edge.", "The masses are averaged over magnetic domains.", "The moments are held in their order, which a real crystal may have lost at 300 K. Another order, even of nearly the same energy, can halve or double a heavy mass.", "The remaining notes are on the crystal's structure and ground state.", "Without a U, the gap in r²SCAN+rVV10 of a compound with moments on an open d shell can be several times too narrow.", "r²SCAN+rVV10 can choose the wrong magnetic order, or give one to a crystal that really has none."], "values": {"electron_mass_mₑ": 2.5, "electron_masses_by_direction_mₑ": {"in the ab plane": 3.1, "along c": 1.9}, "electron_density_of_states_mass_mₑ": 3.4, "effective_density_of_conduction_states_at_300_K_per_cm3": 1.6e+20, "distance_to_the_next_conduction_band_of_its_spin_eV": 0.03, "hole_mass_mₑ": 1.4, "hole_masses_by_direction_mₑ": {"in the ab plane": 1.0, "along c": 6.2}, "hole_density_of_states_mass_mₑ": 3.0, "effective_density_of_valence_states_at_300_K_per_cm3": 1.3e+20, "distance_to_the_next_valence_band_of_its_spin_eV": 0.0}, "structure": {"cell": {"a": 7.281, "c": 10.128}, "sites": [["Rb", "4d", 0, 0.5, 0.25], ["Tc", "2a", 0, 0, 0], ["Br", "8h", 0.2447, 0.2447, 0], ["Cl", "4e", 0, 0, 0.2331]], "relaxed_in": "r²SCAN+rVV10", "starting_structure": "a calculated one, made by putting other elements into a structure from the Materials Project or the Crystallography Open Database and relaxing it with the learned potential PET-OMat"}, "ground_state": {"method": "r²SCAN+rVV10", "program": "dft", "energy_above_hull_meV_per_atom": 4, "magnetic_order": "antiferromagnetic"}, "notes_on_the_results": {"notes": ["The magnetic cell is twice as large as the crystal's primitive cell. That folds the bands, so the next band can be the same one, brought from another wavevector."]}, "run_times": {"this_property": ["r²SCAN+rVV10 single point with band energies, 6 runs (18 atoms, 72 k-points, spin-polarised): from 18 s (bands at 26 k-points) to 2.5 min (bands at 320 k-points) on 16 vCPUs (Intel Xeon), summing to 6.6 min.", "BoltzTraP2, band interpolation and Boltzmann transport (18 atoms, 22 bands, 404 irreducible k-points): 6 s on 4 vCPUs (AMD EPYC).", "Together these used 1.8 vCPU-hours."]}}